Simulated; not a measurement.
{"formula": "CaMg3Pd", "space_group": "Cmmm", "property": "plasma frequency and Fermi velocity", "method": {"name": "r²SCAN", "program": "The DFT code and BoltzTraP2 26.3.1", "known_error": "In our tests on 28 metals, its plasma frequencies missed the measured ones by 13% in the median and were mostly too high, most of all in the magnets Fe and FeSn, at 1.7 and 2.6 times the measured."}, "notes": ["BoltzTraP2 interpolated the bands from 15394 irreducible k-points. The sums over the Fermi surface are at 300 K, without spin–orbit coupling. The plasma frequency is Drude's, unscreened. All electrons are taken to have one mean free path λ, which isn't calculated. Correlations that make electrons heavier are left out."], "values": {"plasma_frequency_eV": 5.32, "rms_fermi_velocity_1e5_m_per_s": 6.87, "resistivity_times_mean_free_path_1e-16_ohm_m2": 12.9, "lowest_plasma_frequency_eV": 4.82, "highest_plasma_frequency_eV": 5.59, "resistivity_times_mean_free_path_along_best_axis_1e-16_ohm_m2": 11.6, "resistivity_times_mean_free_path_along_worst_axis_1e-16_ohm_m2": 15.4}, "structure": {"cell": {"a": 8.652, "b": 12.667, "c": 4.253}, "sites": [["Ca", "4i", 0, 0.2934, 0], ["Mg", "2a", 0, 0, 0], ["Mg", "2c", 0.5, 0, 0.5], ["Mg", "8q", 0.1968, 0.1225, 0.5], ["Pd", "4g", 0.3104, 0, 0]], "relaxed_in": "r²SCAN", "starting_structure": "a calculated one from the Alexandria database"}, "ground_state": {"method": "r²SCAN", "program": "dft", "energy_above_hull_meV_per_atom": 9, "magnetic_order": "none"}, "notes_on_the_results": {"notes": ["The plasma frequency is 5.59 eV along a, 5.51 along c and 4.82 along b, with a root mean square of 5.32. On their own k-mesh, these sums have 0.53 states per eV and atom at the Fermi level.", "The resistivity times λ is 11.6 × 10⁻¹⁶ Ω m² along a, 12.3 along c and 15.4 along b, with a harmonic mean of 12.9."]}, "run_times": {"this_property": ["r²SCAN single point with band energies, 26 runs (10 atoms, 180 k-points): from 10 s (bands at 65 k-points) to 42 s (bands at 1,710 k-points) on 16 vCPUs (AMD EPYC), summing to 12 min.", "BoltzTraP2, band interpolation and Boltzmann transport, 5 runs (10 atoms): from 6 s (6 bands, 65 irreducible k-points) to 43 s (7 bands, 2,608 irreducible k-points) on 4 vCPUs (AMD EPYC), summing to 77 s.", "BoltzTraP2, band interpolation and Boltzmann transport, 2 runs (10 atoms, 7 bands): 3.3 min (7,314 irreducible k-points) and 18 min (15,394 irreducible k-points) on 32 vCPUs (AMD EPYC).", "Together these used 15 vCPU-hours."]}}